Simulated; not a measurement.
{"formula": "C8H5N4NaO4", "space_group": "P-1", "property": "Seebeck coefficient against doping and temperature", "of": {"carriers": "holes"}, "method": {"name": "Boltzmann equation at a constant relaxation time, on HSE06's bands with spin–orbit coupling, as our own script fitted them to its levels and r²SCAN's", "program": "The DFT code and BoltzTraP2 26.3.1", "known_error": "In our only tests with gaps over 1 eV in r²SCAN, on three oxides and TiCoSb, whose gaps reach 2.2 eV, it fell short of all 14 measured coefficients, typically by a third. Our checks add no k-points between the lines that a note describes, so a value can occasionally be off by several times what they show, above all where many bands cross near an edge, as in a supercell."}, "notes": ["Each mass is that of one parabolic band with as many holes and the same conductivity or Seebeck coefficient.", "While one sign of carrier conducts, the coefficient depends on how the relaxation time changes with energy, and not on its length. The second set of values has scattering in proportion to the density of states, which in doped crystals missed measurements by more, nearly always falling short, and sometimes had the wrong sign.", "Doping only moves the Fermi level in the static crystal's bands, which is crude at 10²¹ per cm³. Phonon drag and polarons are left out, and whether the crystal can be so doped or so heated isn't calculated.", "The remaining notes are on the crystal's structure and ground state.", "The gap in r²SCAN+rVV10 is typically 20 to 30% too narrow, by our tests."], "caution": "Some of these results are doubtful; see the notes after them.", "structure": {"cell": {"a": 3.554, "b": 10.099, "c": 14.516, "alpha": 108.26, "beta": 96.14, "gamma": 91.29}, "sites": [["Na", "1a", 0, 0, 0], ["Na", "1b", 0, 0, 0.5], ["C", "2i", 0.0439, 0.4638, 0.2263], ["C", "2i", 0.0668, 0.727, 0.2834], ["C", "2i", 0.1079, 0.5776, 0.7021], ["C", "2i", 0.1357, 0.3588, 0.1329], ["C", "2i", 0.1321, 0.5958, 0.2196], ["C", "2i", 0.1934, 0.7192, 0.713], ["C", "2i", 0.2023, 0.4787, 0.6161], ["C", "2i", 0.2844, 0.5776, 0.1283], ["O", "2i", 0.0823, 0.2328, 0.1076], ["O", "2i", 0.394, 0.6663, 0.0935], ["O", "2i", 0.4705, 0.0512, 0.9034], ["O", "2i", 0.4877, 0.1198, 0.4544], ["N", "2i", 0.0025, 0.8354, 0.3346], ["N", "2i", 0.2862, 0.4345, 0.0806], ["N", "2i", 0.2801, 0.8332, 0.7192], ["N", "2i", 0.2882, 0.3974, 0.5468], ["H", "2i", 0.385, 0.3914, 0.014], ["H", "2i", 0.4207, -0.0166, 0.8382], ["H", "2i", 0.487, 0.8602, 0.1078], ["H", "2i", 0.4997, 0.1049, 0.3856], ["H", "2i", 0.5463, 0.7808, 0.5182]], "relaxed_in": "r²SCAN+rVV10", "starting_structure": "a measured one from the Crystallography Open Database"}, "values": {"net_doping_per_cm3": [1e+18, 1e+19, 1e+20, 1e+21], "seebeck_coefficient_microvolt_per_K": {"300 K": [767, 568, 370, 172], "600 K": [794, 596, 397, 192], "900 K": [797, 598, 399, 192]}, "seebeck_coefficient_with_scattering_by_density_of_states_microvolt_per_K": {"300 K": [808, 610, 412, 218], "600 K": [826, 628, 429, 221], "900 K": [819, 621, 422, 213]}, "seebeck_coefficient_by_axis_microvolt_per_K": {"best conducting": {"300 K": [782, 583, 385, 186], "600 K": [803, 605, 406, 199], "900 K": [802, 604, 404, 197]}, "second": {"300 K": [null, null, null, null], "600 K": [null, null, null, null], "900 K": [null, null, null, null]}, "third": {"300 K": [680, 482, 282, 73], "600 K": [722, 523, 324, 119], "900 K": [744, 545, 346, null]}}, "conductivity_over_relaxation_time_1e18_per_ohm_m_s": {"300 K": [null, null, 0.14, 1.3], "600 K": [0.0013, 0.013, 0.12, 1.2], "900 K": [0.0011, 0.011, 0.11, 1.1]}, "conductivity_over_relaxation_time_by_axis_1e18_per_ohm_m_s": {"best conducting": {"300 K": [0.0034, 0.034, 0.34, 3.4], "600 K": [0.0034, 0.034, 0.34, 3.3], "900 K": [0.0031, 0.031, 0.31, 3.0]}, "second": {"300 K": [null, null, null, null], "600 K": [null, null, null, null], "900 K": [null, null, null, null]}, "third": {"300 K": [0.00021, 0.0021, 0.02, 0.13], "600 K": [9.7e-05, 0.00096, 0.0094, 0.071], "900 K": [6.4e-05, 0.00064, 0.0062, null]}}, "fermi_level_below_the_valence_band_top_eV": {"300 K": [-0.18, -0.12, -0.06, 0.01], "600 K": [-0.4, -0.28, -0.16, -0.02], "900 K": [-0.62, -0.44, -0.26, -0.06]}, "conductivity_mass_in_electron_masses": {"300 K": [null, null, 20, 21], "600 K": [22, 22, 23, 23], "900 K": [25, 25, 25, 26]}, "seebeck_mass_in_electron_masses": {"300 K": [8.3, 8.3, 8.2, 7.5], "600 K": [5.1, 5.1, 5.1, 4.5], "900 K": [3.5, 3.5, 3.4, 3.0]}, "highest_power_factor_over_relaxation_time_1e10_W_per_m_K2_s": {"300 K": null, "600 K": 4.5, "900 K": 4.0}, "doping_at_that_power_factor_per_cm3": {"300 K": null, "600 K": 1e+21, "900 K": 9e+20}, "seebeck_coefficient_at_that_power_factor_microvolt_per_K": {"300 K": null, "600 K": 192, "900 K": 200}, "gap_of_these_bands_eV": 2.43}, "ground_state": {"method": "r²SCAN+rVV10", "program": "dft", "energy_above_hull_meV_per_atom": 246, "magnetic_order": "none"}, "notes_on_the_results": {"notes": ["The holes are so heavy that they may hop rather than move in bands, which the calculation assumes.", "The bands are r²SCAN's, corrected by a fit to HSE06's own levels at 38 k-points. Near the edges the fit misses a point that is left out of it by about 2 meV, on average.", "The bands have a gap of 2.43 eV, against a gap of 1.80 eV in r²SCAN with spin–orbit coupling.", "The sums count the calculated bands' states within 1.2 eV of the band edges, with BoltzTraP2's limit on the Fermi function's argument (fd._FD_XMAX) set to 60. For the second set, our script finds the mean squared velocity at each energy in bins of 0.005 meV, on up to eight randomly shifted k-meshes.", "BoltzTraP2 interpolated the bands from 218 k-points that symmetry leaves distinct, and misses further points near the edges by about 1 meV. The crystal's lattice planes lie up to 13.7 Å apart, so each k-point near a band edge was put on a line of 12 across the zone, at right angles to those planes. As a check, the sums were repeated with lines of half as many, and with a Fourier series that is smoother from one line to the next, each time with other random shifts. That changes the given tables of Seebeck coefficients and conductivities by 5% or less, with a coefficient's size taken as at least 86 μV/K and at most 500. Any that it changes by over 5%, or doesn't give, is null, as is an axis's coefficient wherever its conductivity is. So is any mass or power factor that rests on one, or itself changes by over 10%, or whose best doping isn't settled. The values along an axis are null wherever it conducts under 2% as well as the best, since the fit's errors of a few meV can exceed the bands' own dispersion along it.", "The values without an axis are for grains of all orientations side by side. In so low a symmetry the axes are the conductivity's principal ones, which are found anew at each doping and temperature. It can conduct under 5% as well along the third as it does at best, so the coefficient there is of little use.", "The highest power factor is sought among the dopings of 10¹⁷ to 10²¹ per cm³ that give the coefficient the carriers' own sign, and leave the Fermi level within 0.5 eV of the gap. At 600 K it is still rising at one of those limits.", "The remaining notes are on the crystal's structure and ground state.", "Its volume ends 6% smaller than in the measured structure from which it began. The calculation leaves out thermal and zero-point expansion."]}, "run_times": {"this_property": ["r²SCAN single point, 2 runs (44 atoms): 10 s (24 k-points) and 17 s (108 k-points) on 16 vCPUs (AMD EPYC).", "r²SCAN single point with band energies, 2 runs (44 atoms, 24 k-points): 22 s (bands at 92 k-points) and 31 s (bands at 68 k-points) on 16 vCPUs (AMD EPYC).", "r²SCAN+SOC single point with band energies, 3 runs (44 atoms, 24 k-points): from 36 s (bands at 8 k-points) to 89 s (bands at 36 k-points) on 16 vCPUs (Intel Xeon), summing to 3.3 min.", "Gaussian-process model of a hybrid's correction to the bands, 3 runs: 1 s each on 4 vCPUs (AMD EPYC), summing to 3 s.", "HSE06+SOC single point with band energies, 4 runs (44 atoms, 12 k-points, light settings): from 2.7 min (bands at 9 k-points) to 3.6 min (bands at 6 k-points) on 32 vCPUs (Intel Xeon), summing to 13 min.", "r²SCAN+SOC single point with band energies, 2 runs (44 atoms, 24 k-points): 2.0 min (bands at 85 k-points) and 2.0 min (bands at 84 k-points) on 16 vCPUs (Intel Xeon).", "BoltzTraP2, band interpolation and Boltzmann transport, 3 runs (44 atoms, 4 bands): from 6 s to 7 s (both of those: 218 irreducible k-points) on 4 vCPUs (AMD EPYC), summing to 19 s.", "Together these used 9.2 vCPU-hours."]}}